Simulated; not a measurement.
{"formula": "LuCuS2", "space_group": "Pnma", "property": "phonon spectrum", "method": {"name": "harmonic phonons by finite displacements in r²SCAN", "program": "The DFT code for the forces and phonopy 4.13 for the interpolation, with our own scripts for the force constants and sums", "known_error": "In our tests of r²SCAN on insulators without moments, the highest optical frequency at Γ, without any longitudinal shift, was typically 1.3% from the measured one (91 crystals) and the entropy at 298 K 1.2% (62), with nine in ten within about 6 and 4%, but one soft polar mode was 30% too low."}, "notes": ["The force constants are from frozen waves at 8 distinct wavevectors, on a superlattice that is at least 7 Å across.", "The LO–TO splitting is from Born charges and ε∞ found by perturbation theory with r²SCAN.", "The optical frequencies at Γ are without the shift of the longitudinal modes.", "On a superlattice under 10 Å across the displacements may be off by 5% or more, since it has few of the long waves on which they rest.", "The sums over the modes are given whether or not the crystal survives to each temperature, and leave out anharmonicity and thermal expansion.", "An instability between the calculated wavevectors could be missed, as could a weak one to a uniform strain.", "The Debye temperature is that of a Debye spectrum with the same mean frequency, and can lie far from the usual one, which rests on the sound waves.", "The dispersion's lines are in the reciprocal axes of the conventional cell, and run from Γ up to the wave that doubles the primitive cell. A point with * is interpolated, which is least sure for the lowest branches, and can make a real mode imaginary. At ζ = 0 the longitudinal modes have their shift for that direction. On a superlattice under 10 Å across, a low mode with * can be off by half or more, as one was in our test of HfVGe.", "Wavevectors q are in the reciprocal axes of the conventional cell.", "The remaining notes are on the crystal's structure and ground state.", "r²SCAN puts Cu's and Ag's filled d levels too high, so such a compound's gap is typically 0.6 to 1.1 eV too narrow, and can close."], "structure": {"cell": {"a": 13.126, "b": 3.876, "c": 6.192}, "sites": [["Lu", "4c", 0.1342, 0.25, -0.001], ["Cu", "4c", 0.4539, 0.25, 0.117], ["S", "4c", 0.2937, 0.25, 0.2626], ["S", "4c", 0.4599, 0.25, 0.7407]], "relaxed_in": "r²SCAN", "starting_structure": "a measured one from the Crystallography Open Database"}, "values": {"has_imaginary_modes": false, "highest_frequency_cm-1": 372, "optical_frequencies_at_gamma_cm-1": [38, 54, 61, 65, 67, 67, 67, 74, 78, 78, 88, 88, 88, 88, 92, 98, 105, 124, 128, 136, 146, 190, 197, 209, 217, 224, 233, 234, 238, 240, 242, 242, 243, 245, 248, 249, 252, 260, 273, 325, 325, 331, 334, 352, 370], "highest_longitudinal_frequency_at_gamma_cm-1": 372, "frequencies_at_zone_boundary_cm-1": {"q = (1/2, 0, 0)": [26, 26, 33, 33, 52, 52, 64, 64, 67, 67, 75, 75, 81, 81, 88, 88, 90, 90, 103, 103, 129, 129, 141, 141, 193, 193, 222, 222, 234, 234, 237, 237, 239, 239, 246, 246, 247, 247, 254, 254, 275, 275, 325, 325, 333, 333, 371, 371], "q = (0, 0, 1/2)": [43, 43, 51, 51, 60, 60, 62, 62, 65, 65, 73, 73, 82, 82, 89, 89, 106, 106, 110, 110, 118, 118, 132, 132, 210, 210, 212, 212, 216, 216, 230, 230, 238, 238, 246, 246, 253, 253, 261, 261, 277, 277, 316, 316, 345, 345, 348, 348], "q = (1/2, 0, 1/2)": [43, 43, 55, 55, 57, 57, 60, 60, 65, 65, 74, 74, 82, 82, 89, 89, 107, 107, 109, 109, 120, 120, 131, 131, 210, 210, 213, 213, 216, 216, 229, 229, 238, 238, 248, 248, 253, 253, 259, 259, 278, 278, 316, 316, 346, 346, 347, 347], "q = (0, 1/2, 1/2)": [63, 63, 66, 66, 71, 71, 72, 72, 83, 83, 84, 84, 86, 86, 88, 88, 96, 96, 107, 107, 135, 135, 147, 147, 220, 220, 222, 222, 238, 238, 238, 238, 250, 250, 257, 257, 276, 276, 285, 285, 298, 298, 307, 307, 330, 330, 335, 335], "q = (1/2, 1/2, 1/2)": [65, 65, 65, 65, 72, 72, 72, 72, 83, 83, 83, 83, 87, 87, 87, 87, 100, 100, 100, 100, 142, 142, 142, 142, 222, 222, 222, 222, 237, 237, 237, 237, 253, 253, 253, 253, 282, 282, 282, 282, 302, 302, 302, 302, 333, 333, 333, 333], "q = (0, 1/2, 0)": [65, 65, 68, 68, 70, 70, 75, 75, 76, 76, 80, 80, 85, 85, 87, 87, 105, 105, 113, 113, 133, 133, 144, 144, 220, 220, 229, 229, 240, 240, 241, 241, 261, 261, 266, 266, 276, 276, 284, 284, 299, 299, 301, 301, 330, 330, 334, 334], "q = (1/2, 1/2, 0)": [68, 68, 68, 68, 71, 71, 71, 71, 78, 78, 78, 78, 86, 86, 86, 86, 109, 109, 109, 109, 139, 139, 139, 139, 224, 224, 224, 224, 241, 241, 241, 241, 263, 263, 263, 263, 280, 280, 280, 280, 300, 300, 300, 300, 333, 333, 333, 333]}, "dispersion_cm-1": {"(ζ, 0, 0)": {"ζ = 0": [0, 0, 0, 38, 54, 61, 65, 67, 67, 67, 74, 78, 78, 88, 88, 88, 92, 93, 98, 105, 124, 128, 136, 147, 190, 197, 217, 224, 233, 234, 237, 240, 240, 242, 242, 243, 245, 248, 252, 256, 273, 277, 325, 325, 331, 334, 370, 372], "ζ = 1/4*": [14, 17, 27, 35, 47, 62, 65, 67, 67, 70, 72, 77, 79, 85, 88, 88, 90, 93, 97, 108, 123, 134, 134, 146, 191, 196, 219, 224, 234, 234, 238, 238, 240, 240, 244, 245, 246, 248, 253, 255, 274, 276, 325, 325, 332, 334, 370, 371], "ζ = 1/2": [26, 26, 33, 33, 52, 52, 64, 64, 67, 67, 75, 75, 81, 81, 88, 88, 90, 90, 103, 103, 129, 129, 141, 141, 193, 193, 222, 222, 234, 234, 237, 237, 239, 239, 246, 246, 247, 247, 254, 254, 275, 275, 325, 325, 333, 333, 371, 371]}, "(0, ζ, 0)": {"ζ = 0": [0, 0, 0, 38, 54, 61, 65, 67, 67, 67, 74, 78, 78, 88, 88, 88, 88, 92, 98, 105, 124, 128, 136, 146, 197, 209, 217, 224, 233, 234, 237, 237, 240, 242, 243, 245, 248, 249, 252, 260, 273, 288, 325, 325, 331, 334, 352, 370], "ζ = 1/4*": [43, 47, 60, 66, 68, 69, 71, 73, 73, 76, 78, 78, 85, 89, 90, 91, 96, 110, 110, 116, 123, 123, 125, 135, 216, 216, 224, 225, 237, 237, 238, 247, 249, 253, 255, 256, 261, 262, 263, 271, 286, 290, 316, 316, 330, 332, 341, 348], "ζ = 1/2": [65, 65, 68, 68, 70, 70, 75, 75, 76, 76, 80, 80, 85, 85, 87, 87, 105, 105, 113, 113, 133, 133, 144, 144, 220, 220, 229, 229, 240, 240, 241, 241, 261, 261, 266, 266, 276, 276, 284, 284, 299, 299, 301, 301, 330, 330, 334, 334]}, "(0, 0, ζ)": {"ζ = 0": [0, 0, 0, 38, 54, 61, 65, 67, 67, 67, 76, 78, 78, 88, 88, 88, 88, 92, 100, 105, 126, 128, 136, 146, 190, 197, 209, 217, 233, 234, 237, 240, 240, 242, 242, 243, 248, 249, 252, 257, 260, 294, 325, 325, 331, 348, 352, 370], "ζ = 1/4*": [27, 36, 42, 45, 60, 61, 63, 63, 64, 67, 71, 73, 81, 81, 88, 89, 94, 100, 103, 113, 116, 124, 138, 139, 197, 202, 210, 213, 229, 229, 230, 235, 237, 241, 243, 249, 250, 252, 259, 260, 260, 286, 320, 322, 339, 346, 350, 360], "ζ = 1/2": [43, 43, 51, 51, 60, 60, 62, 62, 65, 65, 73, 73, 82, 82, 89, 89, 106, 106, 110, 110, 118, 118, 132, 132, 210, 210, 212, 212, 216, 216, 230, 230, 238, 238, 246, 246, 253, 253, 261, 261, 277, 277, 316, 316, 345, 345, 348, 348]}}, "density_of_states": {"bin_width_cm-1": 20, "percent_of_modes": [0, 1, 4, 18, 12, 7, 7, 1, 0, 0, 5, 11, 12, 6, 4, 4, 6, 3, 0]}, "mean_frequency_cm-1": 178, "mean_frequency_by_element_cm-1": {"Lu": 101, "Cu": 103, "S": 253}, "debye_temperature_of_the_mean_frequency_K": 341, "widest_gap_cm-1": 43, "branch_groups": [{"branches": 24, "range_cm-1": [0, 147], "kinetic_energy_percent": {"Lu": 46, "Cu": 45}}, {"branches": 24, "range_cm-1": [190, 372], "kinetic_energy_percent": {"S": 91}}], "zero_point_energy_meV_per_atom": 33.1, "vibrational_free_energy_meV_per_atom": {"50 K": 32, "100 K": 28, "200 K": 8, "298 K": -23, "600 K": -159, "1000 K": -398}, "vibrational_entropy_J_per_K_mol_atoms": {"50 K": 4.6, "100 K": 12.5, "200 K": 25.3, "298 K": 34.2, "600 K": 50.9, "1000 K": 63.5}, "isochoric_heat_capacity_J_per_K_mol_atoms": {"50 K": 8.1, "100 K": 15.1, "200 K": 21.2, "298 K": 23.1, "600 K": 24.5, "1000 K": 24.8}, "isochoric_specific_heat_at_298_K_J_per_g_K": 0.306, "mean_on_site_force_constant_N_per_m": {"Lu": 135, "Cu": 51, "S": 130}, "rms_displacement_along_one_axis_at_298_K_Å": {"Lu": 0.087, "Cu": 0.129, "S": 0.089}, "rms_displacement_along_one_axis_at_0_K_Å": {"Lu": 0.034, "Cu": 0.055, "S": 0.05}, "rms_displacement_by_axis_at_298_K_Å": {"Lu": {"a": 0.087, "b": 0.082, "c": 0.091}, "Cu": {"a": 0.133, "b": 0.139, "c": 0.115}, "S": {"a": 0.09, "b": 0.087, "c": 0.089}}}, "ground_state": {"method": "r²SCAN", "program": "dft", "energy_above_hull_meV_per_atom": 0, "magnetic_order": "none"}, "notes_on_the_results": {"notes": ["The zone's boundary is listed only where a wave doubles the cell. The softest mode there has 57% of its kinetic energy on Lu, 25% on Cu and 19% on S, and moves the atoms mostly along b. Cu moves furthest."]}, "run_times": {"this_property": ["r²SCAN single point (16 atoms, 96 k-points): 32 s on 4 vCPUs (Intel Xeon).", "r²SCAN single point, 64 runs: from 19 s (16 atoms, 96 k-points) to 3.1 min (32 atoms, 48 k-points) on 16 vCPUs, summing to 60 min.", "r²SCAN DFPT permittivity and Born charges with their ground state (16 atoms, 48 k-points, further k-points of its own for the field's response): 66 s on 16 vCPUs (Intel Xeon).", "phonopy, phonon spectrum and thermal properties from given force constants (16 atoms): 5 s on 4 vCPUs (Intel Xeon).", "phonopy, phonon density of states from given force constants (16 atoms): 2 s on 4 vCPUs (Intel Xeon).", "phonopy, phonon dispersion from given force constants (16 atoms): 2 s on 4 vCPUs (Intel Xeon).", "Together these used 16 vCPU-hours."]}}